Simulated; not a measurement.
{"material": "amorphous SiO₂/largely crystalline HfO₂ with an oxide layer of 50% Ce and 50% Zr", "family": "dipole layers between amorphous silica and largely crystalline hafnia", "design": {"dopant": "Ce", "codopant": "Zr", "share": 50}, "added_cations_1e14_per_cm2": {"Ce": 3.63, "Zr": 3.63}, "method": "Learned potentials made this structure. NEP89 quenched the two films, and PET-MAD relaxed them, and then, with every mass set to 25 u, melted the middle of the stack at 5000 K, held it at 3200 K for 4.5 ps, cooled it to 1400 K in 9 ps and then to 100 K, and relaxed it. r²SCAN at 500 eV (PAW, Γ point, dipole correction) then relaxed it for up to 12 steps, towards 0.12 eV/Å. Atoms tagged 0 stayed where the potentials put them, and those tagged 2 moved as one body. The undoped stacks' and crystalline oxides' values were calculated beforehand in the DFT code, with the same PAW files. A threshold shift is the vacuum step of a blank, which is the same stack with a layer of HfO₂, less this stack's.", "check_against_measurements": "This method missed its check: for six elements, differences between mean shifts were 0.32 V off, where 0.25 was allowed and predicting no change gives 0.44. That supports a large change's direction, and not its size. The other quantities are unchecked. No measured shift was compared for Ce. No measured shift was compared for Zr.", "limits": "There is no silicon channel, gate metal or fixed charge, and the layer was put at the interface by hand. The potentials have no explicit long-range electrostatics. PET-MAD's energies favour large dipoles more than r²SCAN's do, so it probably exaggerates differences between layers. The slab's free faces can set its gap. The melt's height is fixed by an assumed volume for each oxide, which the added thickness mostly repeats.", "note": "This is one small glass. Its step scatters from glass to glass by 0.6 to 1.2 V, depending on the layer, so only the mean of many is a prediction. A state's shares are as the DFT code divides it among the atoms, and another division would give other shares.", "zero_of_the_shifts": "The blank only adds HfO₂ to HfO₂, which should shift nothing, yet its vacuum step lies 0.26 ± 0.05 V from that of the stack with no layer, for an unknown cause. So the zero of these shifts is unsure by about that much, and those from the blank were mostly more negative than the measured ones.", "threshold_shift_of_all_cells_V": {"mean": -0.404, "standard_error": 0.06, "cells": 124, "mean_from_the_stack_with_no_layer": -0.144}, "r2SCAN": {"vacuum_step_hafnia_less_silica_eV": -0.789, "slab_gap_eV": 1.357, "highest_filled_state_shares": {"O": 0.94, "Si": 0.0, "Hf": 0.04, "Ce": 0.0, "Zr": 0.02}, "lowest_empty_state_shares": {"O": 0.05, "Si": 0.0, "Hf": 0.0, "Ce": 0.95, "Zr": 0.0}, "threshold_shift_V": 0.041, "largest_force_left_eV_per_angstrom": 0.077, "dopants": {"Ce": {"effective_coordination_number": 4.5, "oxygen_bond_angstrom": 2.205, "share_of_its_oxygens_on_Si": 0.19, "share_of_its_oxygens_on_Hf": 0.56}, "Zr": {"effective_coordination_number": 5.35, "oxygen_bond_angstrom": 2.091, "share_of_its_oxygens_on_Si": 0.1, "share_of_its_oxygens_on_Hf": 0.81}}, "Si_O_Si_bridges": 45, "oxygens_on_one_Si": 6, "O_O_bonds": 0}, "structure_from_the_learned_potentials": {"cell_angstrom": [10.5, 10.5, 29.0], "elements": "O Si Si O Si Si O O O O O O O O Si Si O Si O O Si O Si O O O O O O O O O Si Si Si Si O Si O O O O O O O O O Si Si Si O O Si O Si Si Si O O Si O Si O O O O O O O O Si O O O O Hf O Hf Hf O O Hf O O Hf O O O O O O O O O Hf O O O O Hf Hf O Hf Hf Hf O O Hf O Hf O O Hf Hf Hf O Hf O Hf Hf O Hf O O O O O O O O O O O O Hf O O Hf O O Hf Hf O O O O Ce O Ce O O Ce Zr Zr Zr Ce O O Zr O O O O O O O O O", "tags": "001111010100100111101010100001111000001110011111100001000101111000001001212112212111211222221112121212211222212222211212111111122121111222211212111111111111111111111111", "positions_angstrom": [[3.792, 8.636, 7.531], [7.759, 6.128, 5.798], [9.853, 1.368, 9.422], [5.774, 9.438, 12.087], [0.093, 8.772, 8.865], [2.224, 9.439, 10.943], [2.529, 9.743, 5.602], [3.944, 5.036, 9.72], [0.84, 8.974, 7.405], [9.667, 7.414, 8.844], [9.82, 1.981, 7.933], [0.315, 0.647, 5.913], [1.265, 8.565, 9.962], [5.934, 2.507, 5.507], [5.158, 8.145, 8.272], [5.834, 6.522, 13.862], [6.271, 1.538, 12.182], [3.176, 1.179, 8.931], [6.532, 0.221, 9.952], [5.305, 6.587, 7.89], [0.709, 2.913, 11.668], [7.894, 6.068, 7.409], [6.075, 2.938, 11.412], [7.062, 10.428, 5.462], [6.012, 2.756, 9.8], [6.581, 5.103, 5.35], [7.075, 1.338, 7.66], [5.059, 8.904, 5.224], [7.426, 7.683, 5.389], [3.301, 8.47, 11.656], [10.391, 7.382, 13.789], [7.398, 6.883, 13.723], [8.644, 3.787, 10.715], [0.003, 4.905, 5.937], [1.467, 10.311, 6.686], [2.9, 5.617, 5.731], [6.392, 8.9, 7.529], [5.436, 4.038, 5.815], [4.583, 3.53, 11.782], [5.793, 4.906, 14.267], [8.642, 2.235, 10.142], [0.161, 3.307, 5.783], [8.515, 2.015, 5.611], [5.167, 8.175, 9.882], [0.476, 2.188, 13.093], [0.592, 1.852, 10.402], [3.012, 2.637, 9.596], [6.787, 0.092, 11.576], [6.093, 1.39, 8.919], [7.073, 1.446, 6.041], [10.377, 5.223, 7.536], [4.625, 1.343, 8.239], [3.629, 8.592, 5.895], [8.669, 4.947, 9.596], [6.535, 8.962, 5.89], [9.963, 1.967, 6.313], [4.356, 5.309, 8.155], [2.098, 3.814, 11.617], [9.2, 5.596, 5.216], [3.414, 3.788, 10.628], [3.069, 0.049, 10.079], [4.893, 8.214, 11.5], [9.851, 10.226, 9.279], [1.372, 5.433, 5.263], [4.016, 4.548, 5.144], [2.956, 5.472, 7.356], [5.168, 4.098, 7.43], [2.117, 0.875, 7.76], [10.001, 3.998, 11.56], [3.246, 7.139, 5.323], [9.157, 5.873, 8.388], [5.213, 6.894, 12.374], [4.33, 7.544, 23.856], [4.356, 4.008, 20.049], [0.832, 10.358, 23.811], [6.242, 10.438, 19.672], [2.883, 1.564, 18.292], [0.832, 3.739, 22.321], [4.332, 8.99, 22.334], [0.099, 6.632, 16.365], [6.084, 5.154, 21.84], [0.91, 2.78, 18.458], [1.177, 4.478, 14.745], [4.721, 3.61, 16.284], [4.331, 3.738, 22.324], [0.626, 2.279, 16.476], [0.847, 9.228, 20.255], [6.084, 10.404, 21.85], [0.831, 5.104, 23.796], [7.829, 10.358, 23.811], [7.834, 5.105, 23.796], [2.582, 5.152, 21.84], [7.798, 4.037, 20.25], [0.751, 1.26, 19.785], [2.403, 10.488, 19.684], [7.829, 2.3, 23.852], [4.316, 9.761, 20.025], [7.829, 7.545, 23.855], [9.564, 3.801, 18.355], [6.081, 6.4, 23.426], [7.699, 7.871, 17.871], [4.33, 2.298, 23.854], [0.832, 8.992, 22.337], [8.846, 6.706, 15.02], [4.343, 3.07, 18.212], [2.582, 2.624, 22.039], [9.582, 7.877, 22.045], [7.831, 8.991, 22.335], [9.58, 10.404, 21.855], [6.022, 5.67, 19.734], [6.081, 7.877, 22.044], [2.581, 10.405, 21.852], [9.581, 6.399, 23.426], [9.58, 1.157, 23.436], [2.581, 6.4, 23.426], [0.622, 6.485, 19.305], [7.757, 2.638, 18.725], [0.831, 2.3, 23.851], [9.565, 10.321, 19.726], [6.081, 1.153, 23.433], [7.892, 1.169, 20.108], [0.971, 7.802, 17.759], [4.315, 6.509, 20.225], [9.299, 1.139, 18.125], [5.77, 1.735, 18.809], [3.032, 1.859, 14.731], [7.64, 6.131, 16.634], [9.58, 2.625, 22.041], [4.335, 10.356, 23.808], [3.192, 5.824, 13.984], [4.332, 5.104, 23.797], [5.756, 7.298, 18.181], [2.847, 6.979, 18.112], [9.629, 8.857, 18.19], [9.583, 5.234, 19.768], [9.582, 5.152, 21.839], [6.08, 2.625, 22.04], [7.83, 3.739, 22.322], [2.582, 7.878, 22.044], [0.858, 4.044, 20.214], [10.212, 3.082, 14.875], [2.581, 1.155, 23.434], [4.236, 9.858, 16.548], [0.831, 7.544, 23.855], [0.37, 10.118, 15.252], [2.491, 4.128, 18.176], [8.638, 0.187, 16.356], [8.989, 1.334, 14.572], [3.502, 3.846, 14.319], [1.331, 10.085, 12.108], [8.298, 10.284, 12.031], [10.094, 10.233, 13.286], [6.795, 4.32, 16.077], [2.642, 5.576, 19.681], [4.262, 7.926, 16.798], [2.4, 0.299, 16.065], [1.83, 9.666, 17.925], [7.544, 2.551, 16.66], [1.441, 6.575, 14.721], [8.328, 8.515, 15.904], [5.173, 7.309, 15.143], [6.239, 4.317, 18.186], [8.776, 4.502, 14.972], [6.979, 9.824, 17.832], [7.82, 9.126, 20.199], [7.328, 3.936, 11.655], [7.996, 6.487, 19.406], [2.314, 8.01, 15.87]]}, "structure_after_r2SCAN": {"cell_angstrom": [10.5, 10.5, 29.0], "elements": "O Si Si O Si Si O O O O O O O O Si Si O Si O O Si O Si O O O O O O O O O Si Si Si Si O Si O O O O O O O O O Si Si Si O O Si O Si Si Si O O Si O Si O O O O O O O O Si O O O O Hf O Hf Hf O O Hf O O Hf O O O O O O O O O Hf O O O O Hf Hf O Hf Hf Hf O O Hf O Hf O O Hf Hf Hf O Hf O Hf Hf O Hf O O O O O O O O O O O O Hf O O Hf O O Hf Hf O O O O Ce O Ce O O Ce Zr Zr Zr Ce O O Zr O O O O O O O O O", "tags": "001111010100100111101010100001111000001110011111100001000101111000001001212112212111211222221112121212211222212222211212111111122121111222211212111111111111111111111111", "positions_angstrom": [[3.792, 8.636, 7.531], [7.759, 6.128, 5.798], [9.844, 1.364, 9.413], [5.691, 9.47, 12.091], [0.08, 8.774, 8.859], [2.22, 9.462, 10.93], [2.529, 9.743, 5.602], [3.954, 5.06, 9.713], [0.84, 8.974, 7.405], [9.662, 7.414, 8.839], [9.82, 1.981, 7.933], [0.315, 0.647, 5.913], [1.238, 8.592, 9.971], [5.934, 2.507, 5.507], [5.158, 8.145, 8.272], [5.878, 6.574, 13.649], [6.252, 1.545, 12.171], [3.18, 1.179, 8.921], [6.499, 0.221, 9.941], [5.305, 6.587, 7.89], [0.74, 2.936, 11.601], [7.894, 6.068, 7.409], [6.071, 2.942, 11.396], [7.062, 10.428, 5.462], [6.021, 2.764, 9.785], [6.581, 5.103, 5.35], [7.075, 1.338, 7.66], [5.059, 8.904, 5.224], [7.426, 7.683, 5.389], [3.267, 8.449, 11.62], [10.402, 7.587, 13.518], [7.431, 6.964, 13.455], [8.636, 3.777, 10.7], [0.003, 4.905, 5.937], [1.467, 10.311, 6.686], [2.9, 5.617, 5.731], [6.392, 8.9, 7.529], [5.436, 4.038, 5.815], [4.569, 3.523, 11.745], [5.826, 4.974, 14.046], [8.635, 2.22, 10.141], [0.161, 3.307, 5.783], [8.515, 2.015, 5.611], [5.159, 8.24, 9.854], [0.612, 2.219, 13.025], [0.6, 1.86, 10.358], [3.014, 2.644, 9.566], [6.733, 0.09, 11.562], [6.089, 1.394, 8.913], [7.073, 1.446, 6.041], [10.377, 5.223, 7.536], [4.625, 1.343, 8.239], [3.629, 8.592, 5.895], [8.668, 4.931, 9.58], [6.535, 8.962, 5.89], [9.963, 1.967, 6.313], [4.356, 5.309, 8.155], [2.085, 3.893, 11.519], [9.2, 5.596, 5.216], [3.42, 3.803, 10.582], [3.086, 0.045, 10.062], [4.858, 8.24, 11.447], [9.832, 10.226, 9.266], [1.372, 5.433, 5.263], [4.016, 4.548, 5.144], [2.956, 5.472, 7.356], [5.168, 4.098, 7.43], [2.117, 0.875, 7.76], [9.991, 3.981, 11.55], [3.246, 7.139, 5.323], [9.157, 5.873, 8.388], [5.224, 6.863, 12.176], [4.357, 7.757, 23.555], [4.395, 4.208, 19.757], [0.86, 10.571, 23.51], [6.26, 10.613, 19.39], [2.921, 1.729, 18.024], [0.859, 3.951, 22.02], [4.36, 9.203, 22.033], [0.133, 6.785, 16.071], [6.111, 5.366, 21.539], [0.948, 2.959, 18.192], [1.168, 4.635, 14.458], [4.739, 3.748, 16.039], [4.358, 3.95, 22.022], [0.696, 2.442, 16.209], [0.872, 9.415, 19.946], [6.111, 10.616, 21.549], [0.858, 5.316, 23.495], [7.857, 10.57, 23.51], [7.861, 5.317, 23.495], [2.609, 5.365, 21.539], [7.835, 4.226, 19.95], [0.783, 1.444, 19.505], [2.433, 10.671, 19.397], [7.856, 2.513, 23.551], [4.342, 9.935, 19.74], [7.856, 7.757, 23.554], [9.597, 3.978, 18.055], [6.108, 6.612, 23.125], [7.72, 8.024, 17.581], [4.357, 2.511, 23.553], [0.859, 9.204, 22.036], [8.869, 6.835, 14.76], [4.375, 3.23, 17.953], [2.61, 2.836, 21.738], [9.609, 8.09, 21.744], [7.859, 9.204, 22.034], [9.608, 10.616, 21.554], [6.033, 5.853, 19.446], [6.108, 8.089, 21.742], [2.608, 10.617, 21.551], [9.608, 6.611, 23.125], [9.607, 1.369, 23.134], [2.608, 6.612, 23.125], [0.631, 6.676, 18.997], [7.795, 2.804, 18.465], [0.859, 2.513, 23.55], [9.595, 10.501, 19.436], [6.108, 1.365, 23.132], [7.912, 1.35, 19.836], [0.965, 7.989, 17.465], [4.326, 6.7, 19.898], [9.329, 1.32, 17.853], [5.803, 1.897, 18.524], [3.147, 1.93, 14.496], [7.672, 6.287, 16.371], [9.608, 2.838, 21.74], [4.363, 10.569, 23.507], [3.224, 5.968, 13.816], [4.36, 5.316, 23.496], [5.78, 7.487, 17.897], [2.842, 7.134, 17.787], [9.635, 9.035, 17.89], [9.605, 5.418, 19.47], [9.61, 5.365, 21.538], [6.107, 2.837, 21.739], [7.857, 3.952, 22.021], [2.609, 8.091, 21.743], [0.889, 4.246, 19.908], [10.229, 3.219, 14.662], [2.609, 1.367, 23.133], [4.277, 9.986, 16.279], [0.859, 7.757, 23.554], [0.31, 10.218, 15.122], [2.527, 4.294, 17.881], [8.557, 0.364, 16.12], [9.008, 1.462, 14.317], [3.486, 3.976, 14.163], [1.388, 10.153, 12.102], [8.241, 10.248, 11.973], [10.07, 10.216, 13.181], [6.839, 4.454, 15.83], [2.656, 5.758, 19.379], [4.275, 8.057, 16.52], [2.436, 0.431, 15.786], [1.878, 9.824, 17.643], [7.566, 2.663, 16.389], [1.466, 6.75, 14.439], [8.353, 8.667, 15.593], [5.237, 7.406, 14.902], [6.269, 4.48, 17.904], [8.788, 4.644, 14.748], [6.997, 9.997, 17.538], [7.844, 9.316, 19.895], [7.322, 3.938, 11.638], [8.022, 6.667, 19.108], [2.329, 8.212, 15.541]]}, "run_times": ["melt and quench of 2 cells with the learned potential PET-MAD, 64 runs (168 atoms): 3,961 to 6,236 s each on 4 vCPUs (AMD EPYC, Intel Xeon).", "r²SCAN relaxation, 126 runs (168 atoms): 419 to 7,261 s each on 16 vCPUs (AMD EPYC, Intel Xeon).", "HSE06 single point, 4 runs (168 atoms): 572 to 2,660 s each on 16 vCPUs (AMD EPYC, Intel Xeon).", "r²SCAN relaxation, with no result as it passed its time limit: 21,604 s on 16 vCPUs (AMD EPYC)."]}